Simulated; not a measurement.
{"series": "Defects on O's site in monoclinic HfO2, at a charge of 0, as scatterers of heat", "what_changes": "the guest", "about": "These values are gathered from the members' own records, and the series may have further members that aren't given here. A pair of members is compared in the methods that have both. The methods disagree on it if two put it in opposite orders, each by more than any stated margin, and it's otherwise too close to tell if one is within that margin. Signs are counted likewise. A percentage is null where the mean size is within the margin. Agreement between methods doesn't show that they're right.", "quantities": [{"quantity": "the thermal resistivity that 1e20 defects per cm³ add at 300 K, in m K/kW", "methods_and_checks": ["Each value is from VASP's force constants in that method, our T-matrix for one defect, and phono3py's Boltzmann equation, with our own sum over the three lowest branches. HSE06 and PBEsol take part of their force constants from r²SCAN, so the three aren't independent. Scattering by free carriers is left out, and for dopants that give them the measured added resistivity is typically four times r²SCAN's. For other impurities r²SCAN's is typically off by a factor of 1.6, either way. Both missed our pass mark of 1.5. Defects nearly always lower the conductivity, so the tally of signs says little here."], "members": [{"member": "a vacancy, at 4e (0.0523, 0.7422, 0.5209)", "r²SCAN": 4.58, "HSE06": 4.46, "PBEsol": 4.57}, {"member": "a vacancy, at 4e (0.4295, 0.1655, 0.6568)", "r²SCAN": 10.2, "HSE06": 10.0, "PBEsol": 10.5}, {"member": "S", "note": "It's at 4e (0.4295, 0.1655, 0.6568). In r²SCAN the guest has moved 0.7 Å off the site of the O that it replaces, so it isn't a plain substitution.", "r²SCAN": 13.6, "HSE06": 14.1, "PBEsol": 12.6}, {"member": "Se", "note": "It's at 4e (0.4295, 0.1655, 0.6568). In r²SCAN the guest has moved 0.8 Å off the site of the O that it replaces, so it isn't a plain substitution.", "r²SCAN": 19.5, "HSE06": 19.7, "PBEsol": 18.4}], "agreement": {"all methods": {"on_each_member's_sign": {"agree": 4, "disagree": 0}, "on_each_pair's_order": {"agree": 6, "disagree": 0}}, "HSE06 against r²SCAN": {"on_each_member's_sign": {"agree": 4, "disagree": 0}, "on_each_pair's_order": {"agree": 6, "disagree": 0}, "mean_difference": 0.095, "mean_absolute_difference_as_percent_of_the_mean_size": 2.1, "mean_absolute_difference_in_changes_between_members_as_percent_of_their_mean_size": 5.0}, "PBEsol against r²SCAN": {"on_each_member's_sign": {"agree": 4, "disagree": 0}, "on_each_pair's_order": {"agree": 6, "disagree": 0}, "mean_difference": -0.453, "mean_absolute_difference_as_percent_of_the_mean_size": 5.0, "mean_absolute_difference_in_changes_between_members_as_percent_of_their_mean_size": 10.8}}}, {"quantity": "the fall in the conductivity, as a mean over directions, at 300 K with 1e20 defects per cm³, in per cent", "methods_and_checks": ["Each value is from VASP's force constants in that method, our T-matrix for one defect, and phono3py's Boltzmann equation, with our own sum over the three lowest branches. HSE06 and PBEsol take part of their force constants from r²SCAN, so the three aren't independent. Scattering by free carriers is left out, and for dopants that give them the measured added resistivity is typically four times r²SCAN's. For other impurities r²SCAN's is typically off by a factor of 1.6, either way. Both missed our pass mark of 1.5. Defects nearly always lower the conductivity, so the tally of signs says little here."], "members": [{"member": "a vacancy, at 4e (0.0523, 0.7422, 0.5209)", "r²SCAN": 5.6, "HSE06": 5.5, "PBEsol": 5.7}, {"member": "a vacancy, at 4e (0.4295, 0.1655, 0.6568)", "r²SCAN": 11.8, "HSE06": 11.6, "PBEsol": 12.2}, {"member": "S", "note": "It's at 4e (0.4295, 0.1655, 0.6568). In r²SCAN the guest has moved 0.7 Å off the site of the O that it replaces, so it isn't a plain substitution.", "r²SCAN": 15.1, "HSE06": 15.5, "PBEsol": 14.3}, {"member": "Se", "note": "It's at 4e (0.4295, 0.1655, 0.6568). In r²SCAN the guest has moved 0.8 Å off the site of the O that it replaces, so it isn't a plain substitution.", "r²SCAN": 20.3, "HSE06": 20.4, "PBEsol": 19.5}], "agreement": {"margin": 1.0, "all methods": {"on_each_member's_sign": {"agree": 4, "disagree": 0}, "on_each_pair's_order": {"agree": 6, "disagree": 0}}, "HSE06 against r²SCAN": {"on_each_member's_sign": {"agree": 4, "disagree": 0}, "on_each_pair's_order": {"agree": 6, "disagree": 0}, "mean_difference": 0.05, "mean_absolute_difference_as_percent_of_the_mean_size": 1.5, "mean_absolute_difference_in_changes_between_members_as_percent_of_their_mean_size": 4.2}, "PBEsol against r²SCAN": {"on_each_member's_sign": {"agree": 4, "disagree": 0}, "on_each_pair's_order": {"agree": 6, "disagree": 0}, "mean_difference": -0.275, "mean_absolute_difference_as_percent_of_the_mean_size": 4.0, "mean_absolute_difference_in_changes_between_members_as_percent_of_their_mean_size": 9.5}}}, {"quantity": "the guest's mean stiffness against being moved alone, as a change in per cent from that of the atom that it replaces", "methods_and_checks": ["Each value is from VASP's force constants in that method, our T-matrix for one defect, and phono3py's Boltzmann equation, with our own sum over the three lowest branches. HSE06 and PBEsol take part of their force constants from r²SCAN, so the three aren't independent. Scattering by free carriers is left out, and for dopants that give them the measured added resistivity is typically four times r²SCAN's. For other impurities r²SCAN's is typically off by a factor of 1.6, either way. Both missed our pass mark of 1.5."], "members": [{"member": "S", "note": "It's at 4e (0.4295, 0.1655, 0.6568). In r²SCAN the guest has moved 0.7 Å off the site of the O that it replaces, so it isn't a plain substitution.", "r²SCAN": 10.0, "HSE06": 8.0, "PBEsol": 7.0}, {"member": "Se", "note": "It's at 4e (0.4295, 0.1655, 0.6568). In r²SCAN the guest has moved 0.8 Å off the site of the O that it replaces, so it isn't a plain substitution.", "r²SCAN": 15.0, "HSE06": 14.0, "PBEsol": 12.0}], "agreement": {"margin": 2.0, "all methods": {"on_each_member's_sign": {"agree": 2, "disagree": 0}, "on_each_pair's_order": {"agree": 1, "disagree": 0}}, "HSE06 against r²SCAN": {"on_each_member's_sign": {"agree": 2, "disagree": 0}, "on_each_pair's_order": {"agree": 1, "disagree": 0}, "mean_difference": -1.5, "mean_absolute_difference_as_percent_of_the_mean_size": 12.0, "mean_absolute_difference_in_changes_between_members_as_percent_of_their_mean_size": 20.0}, "PBEsol against r²SCAN": {"on_each_member's_sign": {"agree": 2, "disagree": 0}, "on_each_pair's_order": {"agree": 1, "disagree": 0}, "mean_difference": -3.0, "mean_absolute_difference_as_percent_of_the_mean_size": 24.0, "mean_absolute_difference_in_changes_between_members_as_percent_of_their_mean_size": 0.0}}}]}